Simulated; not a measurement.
{"formula": "Ir2FeGa", "space_group": "Fm-3m", "property": "Bader charges", "method": {"name": "r²SCAN, with Bader's analysis of the density", "program": "our DFT code", "known_error": "In our tests on over 100 crystals, our DFT code's and VASP's mean charges of an element differed by 0.01 e in the median, and by about 0.3 e at most, in perchlorates, where our DFT code's match a calculation with all the electrons."}, "notes": ["A Bader charge is not an oxidation state: in a salt it's usually smaller, and in an alloy it also counts how the atoms share the space.", "Our own script averages the atoms' charges, and gives any maximum of the density on a bond between two like atoms of a non-metal or metalloid to those atoms.", "Electrons between the atoms, as in an electride, count as an atom's unless the density has a maximum there.", "The values leave out spin–orbit coupling.", "The remaining notes are on the crystal's structure and ground state.", "r²SCAN can give a metal moments that are too large, or that the real one lacks, and can choose the wrong order."], "values": {"mean_charges_e": {"Ir": -0.85, "Fe": 0.88, "Ga": 0.82}, "mean_basin_volumes_Å3": {"Ir": 17.8, "Fe": 9.2, "Ga": 9.9}}, "structure": {"cell": {"a": 6.027}, "sites": [["Ir", "8c", 0.25, 0.25, 0.25], ["Fe", "4a", 0, 0, 0], ["Ga", "4b", 0.5, 0.5, 0.5]], "relaxed_in": "r²SCAN", "starting_structure": "a calculated one from the Open Quantum Materials Database"}, "ground_state": {"method": "r²SCAN", "program": "our DFT code", "energy_above_hull_meV_per_atom": 0, "magnetic_order": "ferromagnetic"}, "run_times": {"this_property": ["Our DFT code, r²SCAN single point with Bader charges (4 atoms, 16×16×16 k-mesh, spin-polarised): 36 s on 4 vCPUs (AMD EPYC)."]}}